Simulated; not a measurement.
{"material": "Cd(0001) on B-ended ScB₂(0001) (aluminium diboride structure)", "family": "metal films on borides", "design": {"metal": "Cd(0001)", "substrate": "ScB2(0001):B"}, "interface": "Cd(0001) on B-ended ScB₂(0001) (aluminium diboride structure)", "metal_structure": "hcp", "model": "A clean film on a clean face, at 0 K. It is strained to a common cell with at least six of its atoms to a layer, and never to a smaller one or a multiple of that, even where the two lattices match, so it usually meets the face at many different sites. The work of adhesion is the work to part them, or twice the metal's surface energy if that is less. The contact angle follows from it by the Young–Dupré equation.", "method": "r²SCAN+rVV10 with PAW at 450 eV, in the DFT code. The learned potential PET-MAD searched for the face's reconstruction and the film's placing, and DFT relaxed the lowest that it found, with the ceramic's lower half held and the film's outer layers rigid. There is no dipole correction. Each material's crystal and surface energy, and an insulator's band edges, were calculated once beforehand, and aren't among this design's timed runs.", "check_against_measurements": {"summary": "The work of adhesion was compared with published wetting, mostly read at second hand (Samsonov 1973, Passerone 2006 and 2007, and others). Nearly all is of liquid drops, whose works were divided by 0.78, the median ratio of the liquids' measured tensions to the calculated surface energies. On 18 pairs, changes were 1.21 J/m² off, against 1.36 for predicting none. All 18 were calculated to wet fully, though 13 were measured at over 90°, perhaps on oxidised faces. Each value is then twice the metal's surface energy, whatever the substrate. With one disputed pair, Cu on TiB₂, the method is no better than predicting no change. The height is unchecked. Those pairs are all on TiB₂, ZrB₂ and HfB₂, so the other borides are unchecked, as are films of Sb, Bi and compounds.", "properties": {"work of adhesion": {"bar": "missed, with an error in a change of 1.21 J/m² where at most 0.45 was allowed, and 55% of signs right where 80% were needed", "least_change_taken_as_resolved": "1.3 J/m²"}}}, "warnings": ["This face's ending names its highest atoms, or an ionic crystal's highest cation, which needn't make up its whole outer plane."], "work_of_adhesion_J_per_m2": 0.92, "work_to_part_J_per_m2": 2.17, "work_to_part_before_sides_relax_J_per_m2": 2.27, "work_to_part_by_PET_MAD_J_per_m2": 1.59, "given_back_as_sides_relax_J_per_m2": {"film": 0.03, "ceramic": 0.06}, "contact_angle_degrees": 0, "metal_surface_energy_J_per_m2": 0.46, "ceramic_surface_energy_mean_of_both_faces_J_per_m2": 3.67, "first_layer_above_highest_ceramic_atom_angstrom": 2.26, "first_layer_to_nearest_ceramic_atom": {"Cd–B": {"least_angstrom": 2.43, "mean_angstrom": 2.47, "film_atoms": 9, "film_atoms_near_the_least": 9, "near_means_within_angstrom": 0.35}, "Cd–Sc": {"least_angstrom": 3.65, "mean_angstrom": 4.12, "film_atoms": 9, "film_atoms_near_the_least": 2, "near_means_within_angstrom": 0.35}}, "in_the_top_angstrom_of_a_cell_of_the_bare_face": "2 B", "area_angstrom2": 68.3, "film_principal_strains": [0.0671, -0.0686], "angle_as_laid_between_film_shortest_in_plane_bond_and_face_shortest_repeat_degrees": 17.0, "k_mesh": [3, 3, 1], "crystals": ["ScB₂ is indexed in P6/mmm, with a = 3.139 Å, c = 3.518 Å, as DFT relaxed it. It started from the Crystallography Open Database's entry 1510831, which PET-MAD relaxed first."], "structure_relaxed_by_PET_MAD": {"cell_angstrom": [[7.849, -2.719, 0.0], [1.57, 8.156, 0.0], [0.0, 0.0, 30.582]], "elements": ["B", "B", "B", "B", "B", "B", "B", "B", "B", "B", "B", "B", "B", "B", "B", "B", "Sc", "Sc", "Sc", "Sc", "Sc", "Sc", "Sc", "Sc", "B", "B", "B", "B", "B", "B", "B", "B", "B", "B", "B", "B", "B", "B", "B", "B", "Sc", "Sc", "Sc", "Sc", "Sc", "Sc", "Sc", "Sc", "B", "B", "B", "B", "B", "B", "B", "B", "B", "B", "B", "B", "B", "B", "B", "B", "Sc", "Sc", "Sc", "Sc", "Sc", "Sc", "Sc", "Sc", "Cd", "Cd", "Cd", "Cd", "Cd", "Cd", "Cd", "Cd", "Cd", "Cd", "Cd", "Cd", "Cd", "Cd", "Cd", "Cd", "Cd", "Cd", "Cd", "Cd", "Cd", "Cd", "Cd", "Cd", "Cd", "Cd", "Cd", "Cd", "Cd", "Cd", "Cd", "Cd", "Cd", "Cd", "Cd", "Cd"], "positions_angstrom": [[1.569, 6.357, 14.238], [1.576, 0.9, 14.273], [3.17, 3.637, 14.268], [4.713, 6.344, 14.251], [4.698, 0.91, 14.265], [6.282, 3.623, 14.294], [6.278, -1.84, 14.268], [7.839, 0.914, 14.264], [3.14, 7.255, 14.299], [3.154, 1.81, 14.27], [4.719, 4.535, 14.25], [4.687, -0.913, 14.271], [6.272, 1.818, 14.263], [7.851, 4.524, 14.242], [7.857, -0.917, 14.256], [1.577, 4.56, 14.267], [7.849, -2.719, 12.558], [1.578, 2.722, 12.583], [3.15, 5.443, 12.562], [3.133, 0.003, 12.558], [4.717, 2.717, 12.556], [6.278, 5.434, 12.559], [6.271, -0.001, 12.58], [7.853, 2.719, 12.56], [1.572, 6.341, 10.763], [1.571, 0.906, 10.765], [3.142, 3.622, 10.764], [4.712, 6.342, 10.762], [4.712, 0.904, 10.766], [6.282, 3.622, 10.763], [6.281, -1.814, 10.764], [7.851, 0.902, 10.766], [3.141, 7.249, 10.764], [3.14, 1.811, 10.766], [4.71, 4.529, 10.763], [4.71, -0.908, 10.765], [6.281, 1.809, 10.765], [7.85, 4.53, 10.764], [7.85, -0.907, 10.766], [1.572, 4.528, 10.765], [0.0, 0.0, 9.002], [1.57, 2.719, 9.002], [3.139, 5.438, 9.002], [3.139, 0.0, 9.002], [4.709, 2.719, 9.002], [6.279, 5.438, 9.002], [6.279, 0.0, 9.002], [7.849, 2.719, 9.002], [1.57, 6.344, 7.219], [1.57, 0.907, 7.219], [3.14, 3.625, 7.219], [4.709, 6.344, 7.219], [4.709, 0.907, 7.219], [6.279, 3.625, 7.219], [6.279, -1.812, 7.219], [7.849, 0.907, 7.219], [3.139, 7.25, 7.218], [3.139, 1.812, 7.218], [4.708, 4.531, 7.218], [4.708, -0.907, 7.218], [6.278, 1.812, 7.218], [7.848, 4.531, 7.218], [7.848, -0.907, 7.218], [1.569, 4.531, 7.218], [1.57, 8.156, 5.5], [1.57, 2.718, 5.5], [3.139, 5.437, 5.5], [3.139, -0.0, 5.5], [4.709, 2.718, 5.5], [6.279, 5.437, 5.5], [6.279, -0.0, 5.5], [7.849, 2.718, 5.5], [14.258, -3.126, 16.243], [11.856, -1.382, 16.645], [9.412, 0.342, 16.209], [14.783, -0.434, 16.628], [12.389, 1.341, 16.622], [9.932, 3.11, 16.537], [15.426, 2.26, 16.606], [12.935, 4.033, 16.617], [8.97, -2.342, 16.694], [8.682, -0.854, 19.403], [14.112, -1.783, 19.38], [11.658, 0.04, 19.417], [9.204, 1.847, 19.225], [14.627, 0.949, 19.498], [12.15, 2.762, 19.444], [9.709, 4.577, 19.437], [15.11, 3.68, 19.278], [11.112, -2.675, 19.393], [13.563, -3.078, 22.296], [11.121, -1.266, 22.296], [8.679, 0.547, 22.296], [14.086, -0.36, 22.296], [11.644, 1.453, 22.296], [9.202, 3.266, 22.296], [14.609, 2.359, 22.296], [12.167, 4.172, 22.296], [8.156, -2.172, 22.296], [7.516, -0.662, 25.082], [12.923, -1.568, 25.082], [10.481, 0.245, 25.082], [8.04, 2.057, 25.082], [13.446, 1.151, 25.082], [11.004, 2.964, 25.082], [8.563, 4.776, 25.082], [13.97, 3.87, 25.082], [9.958, -2.474, 25.082]]}, "structure_relaxed_by_DFT": {"cell_angstrom": [[7.849, -2.719, 0.0], [1.57, 8.156, 0.0], [0.0, 0.0, 30.582]], "elements": ["B", "B", "B", "B", "B", "B", "B", "B", "B", "B", "B", "B", "B", "B", "B", "B", "Sc", "Sc", "Sc", "Sc", "Sc", "Sc", "Sc", "Sc", "B", "B", "B", "B", "B", "B", "B", "B", "B", "B", "B", "B", "B", "B", "B", "B", "Sc", "Sc", "Sc", "Sc", "Sc", "Sc", "Sc", "Sc", "B", "B", "B", "B", "B", "B", "B", "B", "B", "B", "B", "B", "B", "B", "B", "B", "Sc", "Sc", "Sc", "Sc", "Sc", "Sc", "Sc", "Sc", "Cd", "Cd", "Cd", "Cd", "Cd", "Cd", "Cd", "Cd", "Cd", "Cd", "Cd", "Cd", "Cd", "Cd", "Cd", "Cd", "Cd", "Cd", "Cd", "Cd", "Cd", "Cd", "Cd", "Cd", "Cd", "Cd", "Cd", "Cd", "Cd", "Cd", "Cd", "Cd", "Cd", "Cd", "Cd", "Cd"], "positions_angstrom": [[1.569, 6.353, 14.176], [1.569, 0.9, 14.208], [3.162, 3.637, 14.206], [4.709, 6.348, 14.193], [4.691, 0.906, 14.209], [6.28, 3.617, 14.233], [6.275, -1.84, 14.21], [7.836, 0.914, 14.196], [3.134, 7.259, 14.238], [3.154, 1.812, 14.213], [4.711, 4.529, 14.192], [4.683, -0.915, 14.214], [6.276, 1.817, 14.195], [7.848, 4.524, 14.184], [7.849, -0.913, 14.2], [1.574, 4.559, 14.199], [7.844, -2.718, 12.541], [1.576, 2.717, 12.559], [3.151, 5.444, 12.549], [3.131, 0.007, 12.537], [4.713, 2.712, 12.536], [6.27, 5.432, 12.551], [6.265, 0.001, 12.556], [7.853, 2.72, 12.539], [1.57, 6.344, 10.759], [1.566, 0.908, 10.758], [3.137, 3.625, 10.757], [4.708, 6.344, 10.756], [4.709, 0.905, 10.756], [6.278, 3.625, 10.755], [6.276, -1.81, 10.755], [7.849, 0.906, 10.758], [3.14, 7.251, 10.756], [3.137, 1.814, 10.757], [4.71, 4.532, 10.755], [4.71, -0.906, 10.757], [6.281, 1.812, 10.758], [7.849, 4.533, 10.758], [7.847, -0.905, 10.759], [1.572, 4.529, 10.754], [0.0, 0.0, 9.002], [1.57, 2.719, 9.002], [3.139, 5.438, 9.002], [3.139, 0.0, 9.002], [4.709, 2.719, 9.002], [6.279, 5.438, 9.002], [6.279, 0.0, 9.002], [7.849, 2.719, 9.002], [1.57, 6.344, 7.219], [1.57, 0.907, 7.219], [3.14, 3.625, 7.219], [4.709, 6.344, 7.219], [4.709, 0.907, 7.219], [6.279, 3.625, 7.219], [6.279, -1.812, 7.219], [7.849, 0.907, 7.219], [3.139, 7.25, 7.218], [3.139, 1.812, 7.218], [4.708, 4.531, 7.218], [4.708, -0.907, 7.218], [6.278, 1.812, 7.218], [7.848, 4.531, 7.218], [7.848, -0.907, 7.218], [1.569, 4.531, 7.218], [1.57, 8.156, 5.5], [1.57, 2.718, 5.5], [3.139, 5.437, 5.5], [3.139, -0.0, 5.5], [4.709, 2.718, 5.5], [6.279, 5.437, 5.5], [6.279, -0.0, 5.5], [7.849, 2.718, 5.5], [14.226, -3.146, 16.25], [11.813, -1.391, 16.614], [9.372, 0.354, 16.191], [14.713, -0.434, 16.56], [12.309, 1.335, 16.567], [9.861, 3.116, 16.514], [15.375, 2.26, 16.57], [12.907, 4.028, 16.578], [8.951, -2.349, 16.616], [8.758, -0.856, 19.228], [14.175, -1.805, 19.215], [11.748, 0.03, 19.295], [9.272, 1.834, 19.169], [14.684, 0.934, 19.298], [12.172, 2.762, 19.258], [9.732, 4.587, 19.274], [15.136, 3.676, 19.231], [11.154, -2.68, 19.287], [13.55, -3.076, 21.999], [11.108, -1.263, 21.999], [8.666, 0.549, 21.999], [14.073, -0.357, 21.999], [11.631, 1.456, 21.999], [9.189, 3.268, 21.999], [14.596, 2.362, 21.999], [12.154, 4.174, 21.999], [8.143, -2.169, 21.999], [7.503, -0.659, 24.784], [12.91, -1.565, 24.784], [10.468, 0.247, 24.784], [8.026, 2.06, 24.784], [13.433, 1.154, 24.784], [10.991, 2.966, 24.784], [8.55, 4.779, 24.784], [13.956, 3.872, 24.784], [9.945, -2.472, 24.784]]}, "work_of_adhesion_is_capped": "The calculated work to part is larger than the metal's own work of cohesion, so the work of adhesion is the latter. The work to part is the interface's, and a margin of under about 0.1 J/m² doesn't settle which would break first.", "run_times": ["search of a film's placings with PET-MAD (108 atoms): 65 s on 16 vCPUs (AMD EPYC).", "r²SCAN+rVV10 relaxation of a slab, 5 runs (36 to 108 atoms): 74 to 384 s each on 16 vCPUs (AMD EPYC)."]}